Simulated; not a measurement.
{"formula": "V12ZnGa3", "space_group": "Pmmm", "property": "orbital make-up of the electronic states", "method": {"name": "r²SCAN, with Löwdin's projections of the states", "program": "our DFT code", "known_error": "In our tests on 61 crystals, our DFT code and VASP agreed within 0.05 eV on a centre and 1 point on a share nine times in ten, but another choice of orbitals often changes a share by 10 to 60% of itself, and typically moves a centre by 0.1 eV, or by 0.3 for an early metal's d and 0.7 for a metal's p."}, "notes": ["Our DFT code projects the states on free atoms' orbitals, made orthogonal by Löwdin's method, and our own script averages over energy, so counts and shares are approximate.", "A shell's centre is the mean energy of the middle 80% of its filled states, over all its element's atoms, and its marks are the means around their 10% and 90% points. Its count includes its share of the bonds, so a formally empty shell has one too.", "In our tests against measurement (in arXiv:1505.05245 and arXiv:2007.11150), r²SCAN put the d states of Zn and Cd 1.6 to 3.2 eV too high.", "Energies are from the Fermi level, and states are counted down to −17 eV. A shell may have gaps between its marks, so its centre is a mean and needn't be a level. Weight in a distant band can pull a mark far out, and the centre too.", "Densities of states are of both spins, and are converged to about 5%, except beside narrow peaks and in dips. Those at the Fermi level are averaged over about 0.1 eV, so beside a steep edge they take in its tail.", "The rest of the states lies in shells that aren't named, such as most elements' outer s, or in no orbital, as between the atoms. Most metals' empty p shells aren't projected on, so their neighbours' counts and shares take in part of that weight.", "The remaining notes are on the crystal's structure and ground state.", "r²SCAN can give a metal moments that are too large, or that the real one lacks, and can choose the wrong order."], "structure": {"cell": {"a": 4.77, "b": 4.747, "c": 9.516}, "sites": [["V", "2m", 0, 0.2505, 0], ["V", "2n", 0, 0.2504, 0.5], ["V", "2s", 0.5, 0, 0.1233], ["V", "2s", 0.5, 0, 0.3731], ["V", "4x", 0.2507, 0.5, 0.2507], ["Zn", "1f", 0.5, 0.5, 0], ["Ga", "1h", 0.5, 0.5, 0.5], ["Ga", "2q", 0, 0, 0.2505]], "relaxed_in": "r²SCAN", "starting_structure": "a calculated one from the Alexandria database"}, "values": {"filled_shells": {"V 3d": {"electrons_per_atom": 4.0, "centre_eV": -1.51, "lower_mark_eV": -3.5, "upper_mark_eV": -0.3}, "Zn 3d": {"electrons_per_atom": 9.9, "centre_eV": -7.32, "lower_mark_eV": -7.4, "upper_mark_eV": -7.2}, "Ga 4s": {"electrons_per_atom": 1.2, "centre_eV": -7.34, "lower_mark_eV": -8.5, "upper_mark_eV": -4.4}, "Ga 4p": {"electrons_per_atom": 2.7, "centre_eV": -2.92, "lower_mark_eV": -4.8, "upper_mark_eV": -1.1}}, "states_at_the_fermi_level_per_eV_per_atom": 1.02, "mean_states_per_eV_per_atom_in_ranges_from_the_fermi_level": {"−1.5 to 0 eV": 1.15, "−0.3 to 0 eV": 1.17, "0 to 0.3 eV": 1.03, "0 to 1.5 eV": 0.82}, "shares_at_the_fermi_level_percent": {"V 3d": 88, "Ga 4p": 4, "the rest": 8}, "states_at_the_fermi_level_per_eV_per_atom_of_its_element": {"V 3d": 1.19, "Zn 3d": 0.041, "Ga 4s": 0.02, "Ga 4p": 0.22}}, "ground_state": {"method": "r²SCAN", "program": "our DFT code", "energy_above_hull_meV_per_atom": 49, "magnetic_order": "ferromagnetic"}, "notes_on_the_results": {"notes": ["Within 1.5 eV of the Fermi level the density of states, per eV and atom and averaged over about 0.1 eV, is highest (1.33) at −1.30 eV. It stays above half of that from −2.63 to +0.62 eV, which reaches beyond those 1.5 eV. Within 1.5 eV of the Fermi level it is lowest (0.57) at +0.75 eV."]}, "run_times": {"this_property": ["Our DFT code, r²SCAN single point with density of states (16 atoms, 256 k-points, 1,372-point k-mesh for the density of states, spin-polarised): 2.7 min on 16 vCPUs (AMD EPYC)."]}}